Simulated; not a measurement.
{"formula": "TiW7", "space_group": "Im-3m", "property": "electron–phonon coupling and superconductivity", "method": {"name": "Harmonic phonons and their coupling to the electrons by linear response in r²SCAN, without spin–orbit coupling, and then the isotropic Eliashberg equations, with an assumed μ* of 0.13, the conventional value (arXiv:cond-mat/9604124), which we take at the phonons' root mean square energy", "program": "dft", "known_error": "In our tests on 39 superconductors it gave 0.3 to 5.5 times the measured transition temperature, and typically 1.3 times, on 20 its λ was typically 1.5 times the value inferred from experiment, and a few metals that hardly superconduct, or don't, got transitions of up to 12 K."}, "notes": ["The mesh of phonons stands for a supercell 16 Å wide. The electrons' smearing of 0.4 eV, with which the phonons were calculated, can hide a weak charge-density wave.", "Spin–orbit coupling is left out, which may matter with W.", "A transition temperature of zero means that none was found down to 0.1 K."], "caution": "Some of these results are doubtful; see the notes after them.", "values": {"electron_phonon_coupling_lambda": 0.17, "lambda_by_the_element_that_moves": {"Ti": 0.02, "W": 0.15}, "three_lowest_branches_share_of_lambda_percent": 15, "most_strongly_coupled_share_of_the_zone_that_gives_half_of_lambda_percent": 35, "superconducting_temperature_K": 0.0, "superconducting_temperature_at_other_mu_star_K": {"0.10": 0, "0.16": 0}, "superconducting_temperature_anisotropic_K": 0.0, "sommerfeld_coefficient_with_phonon_enhancement_mJ_per_K2_per_mol_of_formula_units": 7.4, "states_of_both_spins_at_fermi_level_per_eV_per_atom": 0.33, "plasma_energy_eV": 5.8, "root_mean_square_fermi_speed_1e6_m_per_s": 0.79, "coupling_weighted_logarithmic_mean_phonon_energy_meV": 19, "coupling_weighted_root_mean_square_phonon_energy_meV": 22, "lambda_times_mean_square_phonon_energy_meV2": 84, "phonon_energy_below_which_half_of_lambda_lies_meV": 20, "highest_phonon_energy_meV": 40}, "structure": {"cell": {"a": 6.325}, "sites": [["Ti", "2a", 0, 0, 0], ["W", "6b", 0, 0.5, 0.5], ["W", "8c", 0.25, 0.25, 0.25]], "relaxed_in": "r²SCAN", "starting_structure": "an ordered model of a disordered alloy, made by putting other elements into a structure from the Materials Project or the Crystallography Open Database and relaxing it with the learned potential PET-OMat"}, "ground_state": {"method": "r²SCAN", "program": "dft", "energy_above_hull_meV_per_atom": 7, "magnetic_order": "none"}, "notes_on_the_results": {"notes": ["With an eighth of the points on the mesh for the Fermi surface, λ comes out 5% higher. That is usually mostly the coarser mesh's own error, and no error bar. The full mesh's density of states is within 3% of the converged one. The phonons' own mesh wasn't refined. The phonons were calculated directly at none of the wavevectors that would double the primitive cell, so an instability there could be missed.", "The remaining notes are on the crystal's structure and ground state.", "The crystal lies 7 meV per atom above another structure of this formula, one from OQMD in space group P4/mmm."]}, "run_times": {"this_property": ["r²SCAN single point, 2 runs (8 atoms): 6 s (5×5×5 k-mesh) and 14 s (9×9×9 k-mesh) on 4 vCPUs.", "r²SCAN relaxation (8 atoms, 7×7×7 k-mesh, 4 steps): 7 s on 4 vCPUs (AMD EPYC).", "r²SCAN DFPT electron–phonon coupling with its ground state, Boltzmann resistivity and Eliashberg equations (8 atoms, 6×6×6 k-mesh, 3×3×3 q-mesh, 16×16×16 fine k- and q-mesh): 34 min on 60 vCPUs (Intel Xeon).", "Together these used 34 vCPU-hours."]}}